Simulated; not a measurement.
{"formula": "Pd6AgAu", "space_group": "P4/mmm", "property": "magnetocrystalline anisotropy and orbital moments", "method": {"name": "r²SCAN with spin–orbit coupling, in the projected form, by second variation, summed by tetrahedra, without the spins' canting", "program": "dft", "known_error": "On 20 ferromagnetic metals in our tests, given their measured structures and orders, it had the measured easy direction for 16 and the anisotropy constant within a factor of two for 10, but another order can reverse its sign. r²SCAN has no unique form for spins that can tilt. On 60 random magnets with small cells, in the DFT code but with smearing, older PAW data and coarser k-meshes, the spin–orbit part in its multicollinear form, which we trust less, differed from the projected form's by a median of 21%, and had the other sign for 6."}, "notes": ["The anisotropy is for 0 K, and includes the dipolar energy. We haven't tested the orbital moments against measurements.", "An element's sites are numbered as they come in the structure."], "caution": "Some of these results are doubtful; see the notes after them.", "values": {"anisotropy_constant_MJ_per_m3": 0.05, "anisotropy_energy_meV_per_magnetic_atom": 0.0064, "easy_axis": "c", "direction_is_clear_of_the_k_point_error": false, "spin_magnetisation_T": 0.14, "orbital_moments_μB": {"spins along c": {"Pd1": 0.026, "Pd2": 0.029, "Pd3": 0.029, "Au": 0.009}, "spins along a": {"Pd1": 0.032, "Pd2": 0.027, "Pd3": 0.028, "Au": 0.007}}}, "structure": {"cell": {"a": 3.947, "c": 7.958}, "sites": [["Pd", "1a", 0, 0, 0], ["Pd", "1b", 0, 0, 0.5], ["Pd", "4i", 0, 0.5, 0.2492], ["Ag", "1c", 0.5, 0.5, 0], ["Au", "1d", 0.5, 0.5, 0.5]], "relaxed_in": "r²SCAN", "starting_structure": "a calculated one from the Alexandria database"}, "ground_state": {"method": "r²SCAN", "program": "dft", "energy_above_hull_meV_per_atom": 9, "magnetic_order": "ferromagnetic", "kind_of_order_is_decided_in_this_method": false}, "notes_on_the_results": {"notes": ["Spin–orbit coupling is added to the collinear state by second variation. In r²SCAN the spin moments within atomic spheres are Pd1 0.27, Pd2 0.23, Pd3 0.25 μB.", "The easy axis comes out as c. Spins at right angles to it, along a, cost 0.0064 meV per magnetic atom more, so K = 0.050 MJ/m³, to within about 0.029 from the k-points and how they are summed. K is too near its error, so which direction is easier isn't settled.", "In meV per magnetic atom, the energy along a less that along c is made of +0.0008 from spin–orbit coupling in second variation with smearing, +0.0057 from removing the smearing and +0.0000 from the dipolar fields between the atoms (without a sample's shape). Half the change in each element's spin–orbit energy is Pd −0.0015, Ag −0.0003, Au −0.0067. That splits what two elements cause together equally between them, and would add up to the first part if second order were exact. Here the shares add up to −0.0084, which is far from it, so they are at best a rough guide to which element causes the anisotropy.", "Orbital moments are means over a site's atoms, projected on orthogonalised (Löwdin) atomic orbitals, in second variation, and positive where parallel to the atom's spin.", "The anisotropy field 2|K|/M would be 0.90 T and the hardness 1.81, but no field, magnetic hardness or energy product is given as a value, since K's sign isn't settled.", "The elements' parts add up to far more than the first part, as second order isn't enough, so second variation may be far off a self-consistent result.", "The dipolar part is summed over the spin density of the run without spin–orbit coupling. It leaves out each atom's field on itself, taking an atom to be all the points that lie nearest to it.", "In its projected form, r²SCAN sees the spin density only along the direction that is being tested, so a tilt of the spins away from that direction has no exchange field. Symmetry lets the spins cant when they lie along some of these directions. The projected form leaves out the energy of that canting, which can exceed the whole anisotropy, and reverse its sign.", "By the DFT code's own check, second variation's spin–orbit part may be off even in sign, through terms of higher order in the coupling or too coarse a k-mesh.", "The finest k-mesh has 11,664 points. The directions' energies are summed on it by tetrahedra, which have no smearing but converge more slowly with the k-mesh. The density, the spin and orbital moments and the elements' shares have a Gaussian smearing of 0.1 eV. The PAW data and the cutoff, of 462 eV, are the defaults of the DFT code.", "The remaining notes are on the crystal's structure and ground state.", "The magnetic order is undecided, since the lowest states are too close to rank with confidence. DFT often gives a metal weak moments that the real one lacks, so this one's may not be real."]}, "run_times": {"this_property": ["r²SCAN single point (8 atoms, 432 k-points, spin-polarised): 14 s on 4 vCPUs (Intel Xeon).", "NumPy and SciPy, dipolar sum over the spin density: 2 s on 4 vCPUs (Intel Xeon).", "r²SCAN single point with force-theorem magnetic anisotropy, continued from the converged state, 2 runs (8 atoms, 432 k-points, spin-polarised): 2.2 min (3,456-point k-mesh for the non-self-consistent bands) and 5.0 min (11,664-point k-mesh for the non-self-consistent bands) on 4 vCPUs (Intel Xeon).", "Together these used 30 vCPU-minutes."]}}